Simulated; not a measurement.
{"film": "amorphous In₂O₃", "defect": "one added H", "series": "Added H atoms in amorphous In₂O₃, from site to site", "method": "Plane-wave PAW DFT in our DFT code, at the one k-point (¼, ¼, ¼) and at the film's own fixed lattice. r²SCAN found the structures, with the middle of a smooth cutoff at 330 eV in the searches and then at 540 eV. HSE06, DD-PBE0 and HISS are single points at those structures, at 510 eV. DD-PBE0 has 1/ε∞ = 0.243 of exact exchange, by the film's calculated ε∞, and HISS is a double range-separated hybrid. An even number of electrons was relaxed without spin, and then tested for a lower magnetic state in r²SCAN, but in the hybrids only at saddles with a narrow gap. \"HSE06, relaxed\" is no single point, but has each structure converged again in HSE06. At each charge DFT relaxed starting structures about the site, and for a full shell that stayed there a learned potential proposed more. The lowest form at the site was taken, which needn't be the lowest in the cell. Where hops were searched, it then settled, step by step, into any lower minimum that it reaches with its electrons kept, either over less than 0.2 eV or, if that minimum is no hop away, by a way no higher than its lowest hop. Values are for the settled form unless they say otherwise. H was searched throughout one sphere, of radius 3.5 Å about an O, so its forms lie at different places. At +1 it's a hydroxyl. At −1 it was searched as H⁻ on metal, and separately as a hydroxyl beside two electrons that metals trap within 4.2 Å of the H, and a level takes the lower of those in each method unless it says otherwise. That second search mostly began by drawing two metals together as the O between them made way. It had no learned potential, hops or settling, so how fast its form arises is unknown, and charge 0 wasn't started from it. A formation energy has the Fermi level at the conduction edge, counts O from ½O₂ and H from ½H₂ at rest, and has Kumagai and Oba's correction for a charge's images. A level (q/q′) is the Fermi level at which those charges tie. Levels are counted from the same method's conduction edge in the perfect cell, with its atoms at rest, so a negative one is in the gap and a positive one in the band. That edge is at Γ, from a 2×2×2 mesh. Electrons that spread over more than a quarter of the atoms are the band's, and give no value. Atoms' shares and charges, lengths and harmonic wavenumbers are r²SCAN's. A free energy adds the ideal gas and three modes for each atom that comes or goes, and no other change in the film's vibrations or edges. To see whether the glass itself had relaxed, each full shell's form was undone, with any missing O put back in the best of up to 25 holes. A form one hop away wasn't, and may include such a gain. It's the end of one of the lowest few hops, and others may end lower. In, Ga and Zn count as bonded to O within 2.65, 2.35 and 2.5 Å, and to H within 2.45, 2.2 and 2.25. A bond to O is broken or made if it passes that by 0.15 Å on both sides. Coordinates are in Å from the O, the vacant site, the H or the middle of two H.", "film's_making": "The film is modelled by 7 cubic, periodic and stoichiometric cells of 180 atoms, with no surface and no hydrogen of their own. A learned potential cooled each from a melt, at 30 K/ps from 1,900 to 700 K, at no pressure. Most compositions were cooled more slowly, but those like this one then tend to crystallise. 5 more of this film's cells were dropped for beginning to crystallise. r²SCAN relaxed the cells to zero pressure, though a cube keeps a shear stress of about 1 GPa, and aged them: it put a vacancy (neutral, and +2) or a proton at each O, or a hydride beside each metal atom, relaxed, undid that and relaxed again, and kept any form that was over 0.04 eV lower with no O–O or metal–metal bond. A wider search can still find lower ones. A sputtered or ALD film isn't made so, and its structure may differ.", "known_errors": "At 34 sites r²SCAN's search was repeated with twice the effort and another seed. Of their 60 forms, 49 kept their energy within 0.05 eV. Seven came out lower, by up to 0.4 eV (about 30% of r²SCAN's gap), and four higher, by up to 0.75. Forms in five compositions were relaxed again in cells eight times as large, in r²SCAN at the lower cutoff and with no new search. Some bare vacancies then gave their electrons to the band, and fell by 0.4 to 1.5 eV (30% of r²SCAN's gap or more), so the small cell can hold forms that a film wouldn't. They were all three neutral ones whose filled level lay within 0.3 eV of the conduction edge, three of 13 from there to 0.7, and seven of nine at +1 within 0.6, but none of 13 deeper forms. With electrons kept at the defect, 39 levels moved by 0.05 eV (root mean square; 4% of that gap), and 81 formation energies by 0.06, but 20 others, in which more than five atoms move over 0.5 Å, by 0.18 (15%). At the same structures, 16 r²SCAN levels differed in VASP by 0.04 eV, and 40 formation energies by 0.07 (root mean squares; 3 and 5% of the gap). From each method's conduction edge, 29 levels lay on average 0.57 eV higher in r²SCAN than in the RPA with G₀W₀'s edge, and 0.40 higher in HSE06 (19 and 14% of G₀W₀'s gap). DD-PBE0's and HISS's differed from the RPA's by 2 and 5% of it (root mean squares), though their gaps are 17% wider. Those tests were made before the hydroxyl was searched at −1. With about twice the starts its energy stayed within 0.05 eV at 17 of 24 sites, fell at six, by up to 0.3 eV (about 25% of r²SCAN's gap), and rose at one, by 0.4. A site then also starts from the whole cell's other minima, which lowered about one in eight, by a median of 0.3 eV and up to 1.2. Others may be missed by as much. In cells eight times as large, 20 forms with two electrons trapped beside one H were relaxed again too. Five of the nine whose filled level lay over r²SCAN's conduction edge or within 0.3 eV of it gave them to the band, but none of 11 deeper ones. With their electrons kept, their levels moved by 0.05 eV (root mean square; 3% of r²SCAN's gap). With the hydroxyl, 13 r²SCAN levels differed in VASP by 0.02 eV (2% of the gap), and 11 lay on average 0.57 eV over the RPA's, HSE06's 0.36 over, DD-PBE0's 0.04 under and HISS's 0.06 over (19, 12, 1 and 2% of G₀W₀'s gap). The correction for images puts its whole charge at the H, which by a model of two point charges lowers its level by about 0.02 eV.", "lab_check": "We found no measured thermodynamic level or formation energy of this defect in an amorphous film, so those and their trends with composition are unchecked. r²SCAN and HSE06 make H a shallow donor in crystalline ZnO, In₂O₃ and β-Ga₂O₃, as H or muonium is observed to be, while DD-PBE0 and HISS put its (+1/−1) level 0.3 eV under β-Ga₂O₃'s conduction edge. In dense amorphous InGaZnO₄ each method makes the lowest H⁺ stabler than the lowest H⁻ up to the conduction edge, in all eight cells, and in HSE06 no neutral atom was stable at any of 58 sites, as measured carriers and muons imply. A hydroxyl beside two trapped electrons, which was searched after that check, is stabler than the cell's lowest H⁺ at the edge in one of them in DD-PBE0 and HISS, and in none in r²SCAN or HSE06. With no bar set, H⁻'s filled level there (at the 50 or so sites where it stood out from the valence band) was on average 27% shallower in HSE06 than a measured state that grows with H but may be OH's, and 3 to 6% deeper in HISS and DD-PBE0. Five of hydrogen's harmonic wavenumbers in crystalline ZnO and In₂O₃ were 5.3% from measured ones in r²SCAN (root mean square, with the stretches' anharmonicity taken out), which just misses our bar of 5%. HSE06's gap of amorphous InGaZnO₄ is 21% under measured ones, and DD-PBE0's and HISS's are 8 to 9% over.", "cell": {"atoms": "In72 O108", "side_Å": 13.59, "film's_density_g/cm³": 6.77}, "site": "cell 7, site 78, an O that was chosen at random, apart from its cell's others", "cell's_gap_eV": {"r²SCAN": 1.05, "HSE06": 2.04, "DD-PBE0": 2.67, "HISS": 3.0, "HSE06, relaxed": 2.14}, "calculated_static_permittivity_in_the_correction": 15.9, "charges": [{"charge": "+1", "starting_structures": "56, of which 12 went to another place or bonding", "hydrogen_is": "a hydroxyl", "hydrogen": [{"nearest_O_Å": 0.981, "next_O_Å": 1.74, "between_those_O_Å": 2.67, "nearest_O's_metals": "In at 2.10 Å (5 O), In at 2.27 Å (6 O)", "Bader_charge_e": 0.59}], "from_the_chosen_site_Å": 1.94, "film's_change": {"furthest_move": "O by 0.82 Å", "move_over_0.5_Å": "1 O", "bonds_broken": "1 In–O", "bonds_made": "1 In–O"}, "atoms_within_3.5_Å_xyz": "H 0.00 0.00 0.00; O -0.26 -0.77 0.55; O -0.24 1.46 -0.91; In -1.20 0.05 -2.25; In 0.72 -2.51 -0.10; In 1.10 2.28 0.70; O -0.58 1.75 1.89; In -2.16 1.50 0.54; O 0.13 -1.73 -2.07; In -0.54 -0.30 2.75; O 2.72 0.82 0.83; O -2.53 -0.37 1.75; O -3.04 0.65 -1.17; In -2.49 -2.21 0.78; O 2.01 -2.31 1.59", "H's_wavenumbers_cm⁻¹": [3349, 1049, 829], "formation_energy_eV": {"r²SCAN": -0.99, "HSE06": -0.87, "DD-PBE0": -0.59, "HISS": -0.54, "HSE06, relaxed": -0.85}, "of_which_the_images'_correction_in_r²SCAN_eV": 0.08, "to_add_for_a_free_energy_eV": {"for its H, against 0.05 bar of H₂": {"100 °C": 0.44, "250 °C": 0.57}}}, {"charge": "0", "searched_without": "any start from the hydroxyl beside trapped electrons, which with one electron may be a form too, and the lowest", "starting_structures": "2, of which 2 gave electrons to the conduction band", "no_form": "r²SCAN found none here, and the hybrids weren't tried."}, {"charge": "−1", "searched_as": "H⁻ on metal", "starting_structures": "45, of which 4 went to another place or bonding and 14 gave electrons to the conduction band", "hydrogen_is": "H on metal", "hydrogen": [{"nearest_O_Å": 2.59, "its_metals": "In at 1.88 Å (4 O)", "Bader_charge_e": -0.47}], "from_the_chosen_site_Å": 3.2, "film's_change": {"furthest_move": "In by 0.31 Å"}, "atoms_within_3.5_Å_xyz": "H 0.00 0.00 0.00; In 0.05 -1.72 -0.77; O 1.61 -1.88 0.75; In 2.22 0.03 1.61; O -2.00 -1.88 -0.09; In -1.07 2.64 -0.39; O -2.12 1.16 -1.62; O 0.38 2.19 -1.88; O 0.21 -1.09 -2.72; In -3.11 0.04 0.11; In -0.50 0.79 -3.02; O 0.64 0.95 2.95; O 2.77 1.52 0.18; O -2.38 1.80 1.14; In -1.52 -2.33 2.01", "H's_wavenumbers_cm⁻¹": [1229, 671, 565], "highest_filled_Kohn–Sham_level_with_over_8%_on_H,_where_near_or_over_the_valence_edge_eV": {"r²SCAN": -0.71, "HSE06": -1.42, "DD-PBE0": -2.04, "HISS": -2.13, "HSE06, relaxed": -1.46}, "formation_energy_eV": {"r²SCAN": 1.66, "HSE06": 1.66, "DD-PBE0": 1.37, "HISS": 1.38, "HSE06, relaxed": 1.6}, "of_which_the_images'_correction_in_r²SCAN_eV": 0.09, "to_add_for_a_free_energy_eV": {"for its H, against 0.05 bar of H₂": {"100 °C": 0.27, "250 °C": 0.38}}}, {"charge": "−1", "searched_as": "a hydroxyl beside two trapped electrons", "starting_structures": "94, of which 65 gave electrons to the conduction band, 3 went to another place or bonding and 8 trapped their charge elsewhere in the film, but the structure given came from a search of the whole cell, whose runs are in that one's record", "hydrogen_is": "a hydroxyl", "hydrogen": [{"nearest_O_Å": 0.967, "next_O_Å": 2.26, "between_those_O_Å": 2.76, "nearest_O's_metals": "In at 2.28 Å (7 O), In at 2.35 Å (6 O), In at 2.58 Å (4 O)", "Bader_charge_e": 0.54}], "trapped_electrons": {"of_the_highest_filled_level": "In with 3 O has 19% (and gains 0.58 e), In with 4 O has 19% (and gains 0.50 e)", "closest_of_those_metals": "In–In at 2.75 Å, against 3.62 in the perfect film"}, "from_the_chosen_site_Å": 2.4, "film's_change": {"furthest_move": "O by 3.47 Å", "move_over_0.5_Å": "2 O and 1 In", "bonds_broken": "4 In–O", "bonds_made": "3 In–O"}, "atoms_within_3.5_Å_xyz": "H 0.00 0.00 0.00; O 0.57 0.13 -0.77; O 1.02 0.76 1.87; O -1.92 1.51 -0.06; In 2.57 -0.17 0.27; In -0.40 2.11 -1.60; In -0.55 2.22 1.51; O -2.42 -1.07 0.85; In -2.64 -0.24 -1.16; O -1.39 -2.14 -1.39; In -1.04 -2.67 0.68; In 0.62 -2.04 -2.18; O 2.07 -2.17 -0.59; O 0.57 3.12 -0.11; O 0.36 -2.31 2.29; O -1.55 0.75 -2.86", "H's_wavenumbers_cm⁻¹": [3712, 830, 646], "trapped_electrons'_Kohn–Sham_level_eV": {"r²SCAN": -0.38, "HSE06": -0.97, "DD-PBE0": -1.58, "HISS": -1.54, "HSE06, relaxed": -1.06}, "formation_energy_eV": {"r²SCAN": 0.23, "HSE06": 0.3, "DD-PBE0": 0.0, "HISS": 0.18, "HSE06, relaxed": 0.22}, "of_which_the_images'_correction_in_r²SCAN_eV": 0.1, "to_add_for_a_free_energy_eV": {"for its H, against 0.05 bar of H₂": {"100 °C": 0.44}}}], "level_(+1/−1)_from_the_conduction_edge_eV": {"r²SCAN": 0.61, "HSE06": 0.59, "DD-PBE0": 0.3, "HISS": 0.36, "HSE06, relaxed": 0.53}, "that_level_with_each_form_at_−1_eV": {"searched as H⁻ on metal": {"r²SCAN": 1.32, "HSE06": 1.27, "DD-PBE0": 0.98, "HISS": 0.96, "HSE06, relaxed": 1.22}, "searched as a hydroxyl beside two trapped electrons": {"r²SCAN": 0.61, "HSE06": 0.59, "DD-PBE0": 0.3, "HISS": 0.36, "HSE06, relaxed": 0.53}}, "stable_charge_at_the_conduction_edge,_before_any_hop": {"r²SCAN": "+1", "HSE06": "+1", "DD-PBE0": "+1", "HISS": "+1", "HSE06, relaxed": "+1"}, "those_methods_agree_on_it": true, "notes": ["In the second form at −1, the film doesn't go back once the defect is undone, but in r²SCAN stays 1.31 eV over where it began."], "note_on_the_runs": "A run of rough relaxations has up to four, with the time of all and the steps of the longest.", "run_times": ["rough r²SCAN relaxations of a search, in our DFT code, 32 runs (180 to 181 atoms): 52 to 637 s each on 8 vCPUs (AMD EPYC, Intel Xeon).", "relaxations with a learned potential, and not DFT, 2 runs (181 atoms): 7 to 9 s each on one shared H100.", "r²SCAN relaxation and single point, in our DFT code, 4 runs (180 to 181 atoms): 245 to 333 s each on 8 vCPUs (AMD EPYC).", "single points in HSE06, DD-PBE0, HISS, with the search for lower states, in our DFT code, 3 runs (180 to 181 atoms): 43 to 49 s each on one H200.", "HSE06 relaxation and single point, in our DFT code, 2 runs (181 atoms): 24 to 27 s each on one H200.", "r²SCAN force constants by finite differences, in our DFT code, 3 runs (181 atoms): 331 to 714 s each on 8 vCPUs (AMD EPYC).", "the molecule H₂ in each method, in our DFT code (2 atoms): 69 s on one H200.", "rough r²SCAN relaxations of a search, in our DFT code, 26 runs (180 to 181 atoms): 189 to 5,289 s each on 4 vCPUs (AMD EPYC, Intel Xeon).", "single points in HSE06, DD-PBE0, HISS, with the search for lower states, in our DFT code (181 atoms): 58 s on one H100.", "HSE06 relaxation and single point, in our DFT code (181 atoms): 748 s on 16 vCPUs (AMD EPYC).", "r²SCAN relaxation and single point, in our DFT code (180 atoms): 17 s on one H200.", "HSE06 relaxation and single point, in our DFT code (180 atoms): 21 s on one H100.", "single points in r²SCAN, HSE06, DD-PBE0, HISS, with the search for lower states, in our DFT code (180 atoms): 144 s on one H200.", "single points in HSE06, with the search for lower states, in our DFT code (180 atoms): 45 s on one H200."]}